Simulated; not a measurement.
{"material": "amorphous Hf₅₆Si₃₀Al₁₄ oxide", "family": "amorphous high-κ oxides", "design": {"base": "Hf", "second": "Si", "second_percent": 30, "third": "Al", "third_percent": 14, "fourth": null, "fourth_percent": 0, "nitrogen": 0}, "nominal_atomic_percent": {"Al": 4.78, "Hf": 19.11, "O": 65.87, "Si": 10.24}, "method": "The learned potential PET-MAD-S 1.6 cooled 6 melts of about 99 atoms (starting temperature 4200 to 4500 K) at 92 to 98 K/ps, with its pressure corrected to DFT's, to 45% of their starting temperature, and then to 300 K in a few ps. r²SCAN+rVV10 then relaxed each glass's atoms and volume at 0 K. Springs kept the hot anions from pairing. So fast a quench leaves more disorder than a real glass has, and the composition may really crystallise or unmix. VASP then calculated the cells in r²SCAN+rVV10 at one k-point, without spin. A cell counts as relaxed if no force is over 0.15 eV/Å. A learned potential proposes how the ions follow a strain or a field, and directions in which it slides are pinned. That can leave one cell's modulus a fifth too high. The moduli are Voigt's averages, an upper bound. Neighbours are counted within 1.32 times the cation's usual distance to its three nearest anions, and their means are over the cations. The mean bond length averages each kind of bond's median. The formation energy is from the elements' crystals and molecules, whose runs had their own cutoff and k-meshes, with no correction. The electrons' responses are plain r²SCAN's. The spectrum is of independent electrons on a finer mesh, with the empty bands raised by HSE06's shift. Tauc's line is fitted where α is 30,000 to 200,000 per cm, and no gap is given where it ends well below the cells' lowest transitions. The index is at 633 nm, from ε∞ in a finite field, with that spectrum's dispersion.", "check_against_measurements": {"summary": "Against measurements on dense films and bulk glasses of oxides and oxynitrides, this method's mean error, and its root-mean-square error in a change, were: density 1% low and 5% (45 cases); Young's modulus 18% low and 21% (29 cases); index 1% high and 3% (34 cases); dielectric constant κ 3% low and 37% (76 cases); Tauc gap 13% low and 23% (31 cases, and 1 with no value). Over amorphous materials of all sorts, they were 1% high and 2% for 50 bond lengths, and 1% high and 13% for 53 coordination numbers. No formation energy or thermal conductivity was compared.", "properties": {"density": {"bar": "met", "least_change_taken_as_resolved": "12%"}, "Young's modulus": {"bar": "missed, with an error in a change of 21% (23% among films), against a bar of 11% and 64% for predicting no change", "least_change_taken_as_resolved": "26%"}, "refractive index": {"bar": "missed, with an error in a change of 4.1% among films, against a bar of 3.5% and 19% for predicting no change", "least_change_taken_as_resolved": "7%"}, "dielectric constant κ": {"bar": "missed, with an error in a change of 37% (45% among films), against a bar of 15% and 90% for predicting no change", "least_change_taken_as_resolved": "57%"}, "Tauc gap": {"bar": "missed, with an error in a change of 23%, against a bar of 9% and 39% for predicting no change", "least_change_taken_as_resolved": "26%"}, "mean bond length": {"bar": "missed, with an error in a change of 2.7% among films, against a bar of 2% and 22% for predicting no change", "least_change_taken_as_resolved": "4%"}, "mean coordination number": {"bar": "missed, with an error in a change of 13% (15% among films), against a bar of 10% and 69% for predicting no change", "least_change_taken_as_resolved": "17%"}}}, "density_g_per_cm3": {"mean": 6.367, "standard_error": 0.108, "cells": 6}, "youngs_modulus_gpa": {"mean": 115.703, "standard_error": 4.61, "cells": 6}, "refractive_index": {"mean": 1.854, "standard_error": 0.017, "cells": 4}, "static_dielectric_constant": {"mean": 11.353, "standard_error": 0.534, "cells": 4}, "tauc_gap_ev": {"mean": 5.569, "standard_error": 0.112, "cells": 4}, "mean_coordination": {"mean": 5.271, "standard_error": 0.055, "cells": 6}, "mean_bond_length_angstrom": {"mean": 1.956, "standard_error": 0.004, "cells": 6}, "formation_energy_ev_per_atom": {"mean": -3.396, "standard_error": 0.006, "cells": 6}, "reuss_lower_bound_on_youngs_modulus_gpa": 97.379, "neighbours": {"Al": {"O": {"number": 4.536, "median_distance_angstrom": 1.806}}, "Hf": {"O": {"number": 6.114, "median_distance_angstrom": 2.1}}, "O": {"Al": {"number": 0.324, "median_distance_angstrom": 1.806}, "Hf": {"number": 1.778, "median_distance_angstrom": 2.1}, "Si": {"number": 0.628, "median_distance_angstrom": 1.629}}, "Si": {"O": {"number": 4.033, "median_distance_angstrom": 1.629}}}, "spectrum": {"note": "Near and below the gap it includes the defect states that so fast a quench leaves.", "photon_energy_ev": [4.6, 5.1, 5.6, 6.1, 6.6, 7.1, 7.6, 8.1, 8.6], "epsilon_2": [0.0, 0.0, 0.034, 0.216, 0.605, 1.35, 2.402, 3.153, 3.596]}, "notes_on_the_results": {"remarks": ["HSE06's highest filled and lowest empty levels at Γ, which may be a defect's, lie 5.36, 5.60, 5.31, 5.49 eV apart in the cells. It puts the six levels on each side of the gap 1.14 eV further apart, on average, than r²SCAN does.", "Tauc's line is fitted to the cells' mean r²SCAN spectrum of independent electrons, raised by that much, where α is 30,000 to 200,000 cm⁻¹. α first reaches 10,000 cm⁻¹ at 5.80 eV and 100,000 cm⁻¹ at 6.70 eV.", "The cells' own indices are 1.862, 1.842, 1.815, 1.897, and those cells' mean density is 6.445 g/cm³."]}, "run_times": ["melt and quench on the learned potential PET-MAD-S 1.6 (with VASP's single points, to correct its pressure), 6 runs (97 to 102 atoms): 5,889 to 8,913 s each on 4 vCPUs (AMD EPYC).", "r²SCAN+rVV10 relaxation in VASP, 6 runs (97 to 102 atoms): 331 to 547 s each on 16 vCPUs (AMD EPYC).", "r²SCAN response to a field in VASP, 4 runs (97 to 102 atoms): 1,306 to 2,031 s each on 16 vCPUs (AMD EPYC).", "r²SCAN+rVV10 force constants in VASP, 4 runs (97 to 102 atoms): 529 to 1,986 s each on 16 vCPUs (AMD EPYC).", "r²SCAN+rVV10 elastic constants in VASP, 6 runs (97 to 102 atoms): 868 to 1,475 s each on 16 vCPUs (AMD EPYC).", "HSE06 levels in VASP, 4 runs (97 to 102 atoms): 157 to 208 s each on 16 vCPUs (AMD EPYC, Intel Xeon).", "r²SCAN optical spectrum in VASP, 4 runs (97 to 102 atoms): 437 to 633 s each on 16 vCPUs (AMD EPYC, Intel Xeon)."]}